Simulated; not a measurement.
{"formula": "Er2CdS4", "space_group": "Fd-3m", "property": "relaxed structure and ground state", "method": {"name": "PBE+D3", "program": "our DFT code", "in_general": "The crystal is relaxed with density functional theory in our DFT code, a plane-wave PAW code, using PBE+D3, with spin. That is PBE, a GGA functional, with the D3(BJ) correction for dispersion forces. DFT starts from a learned potential's guess (PET-MAD or PET-OMat) where that lies near the starting structure, and from the starting structure too where the guess goes far. A few collinear magnetic orders are tried wherever a moment survives, and the relaxation keeps the starting symmetry unless such an order lowers it. All this is at 0 K, for perfectly ordered crystals, without zero-point energy, spin–orbit coupling or a Hubbard U.", "caveats": ["Holding 4f in the core can leave false steps in formation energy against La and Lu, which keep it in the valence. We haven't measured them in PBE+D3. A frozen 4f shell overstates the lanthanides' contraction. In our r²SCAN tests against measured cells, insulators' volumes were typically 2% too large with Pr or Nd and 1 to 2% too small with Dy to Tm, against 0.5% too large with Y, La or Lu.", "Our PAW files hold the 4f electrons of Er in the core, as those of a trivalent ion, so its 4f moments and levels are left out unless a method treats that shell by name."]}, "notes": ["Er is calculated as trivalent, with its 4f electrons held in the core, so their moment and levels are left out. Its PAW file is pslibrary's, regenerated by Quantum ESPRESSO 7.5's atomic code with an added f projector that was set by agreement with VASP.", "Holding 4f in the core can leave false steps in formation energy against La and Lu, which keep it in the valence. We haven't measured them in PBE+D3. A frozen 4f shell overstates the lanthanides' contraction. In our r²SCAN tests against measured cells, insulators' volumes were typically 2% too large with Pr or Nd and 1 to 2% too small with Dy to Tm, against 0.5% too large with Y, La or Lu."], "values": {"volume_Å3_per_atom": 24.38, "density_g_per_cm3": 5.6, "formation_energy_eV_per_atom": -1.73, "band_gap_eV": 1.11, "least_direct_gap_eV": 1.11, "magnetic_order_without_4f_moments": "none"}, "structure": {"origin_choice": 2, "cell": {"a": 11.094}, "sites": [["Er", "16c", 0, 0, 0], ["Cd", "8b", 0.375, 0.375, 0.375], ["S", "32e", 0.2427, 0.2427, 0.2427]], "relaxed_in": "PBE+D3", "starting_structure": "a measured one from the Crystallography Open Database", "before_relaxation": {"space_group": "Fd-3m", "origin_choice": 2, "cell": {"a": 11.1}, "sites": [["Er", "16c", 0, 0, 0], ["Cd", "8b", 0.375, 0.375, 0.375], ["S", "32e", 0.2409, 0.2409, 0.2409]]}}, "measured": ["Measured at an unlisted temperature: a = 11.100 Å (Tomas et al., Materials Research Bulletin 13, 857, 1978; COD 1525393). The relaxed volume is 0.2% smaller. In the measured cell, the relaxed fractional coordinates put every atom within 0.04 Å of its measured place."], "notes_on_the_results": {"notes": ["Relaxed Er₂CdS₄: space group Fd-3m, 14 atoms in the primitive cell, 24.38 Å³ per atom, 5.60 g/cm³", "Neighbours: Er has 6 S at 2.70 Å [ErS₆ octahedron, angles 87 to 93°]. Cd has 4 S at 2.54 Å [CdS₄ tetrahedron]. S has 1 Cd at 2.54 Å and 3 Er at 2.70 Å. The shortest Er–Er distance is 3.92 Å.", "Formation energy: −1.730 eV per atom, from hcp Er (space group P6_3/mmc), hcp Cd (space group P6_3/mmc) and orthorhombic S₈ (space group Fddd).", "Magnetism: no moments survive from a start with parallel spins. Er's 4f moment is left out, since its 4f electrons are held in the core.", "Band gap (PBE+D3): 1.11 eV, direct, at Γ."]}, "run_times": {"this_calculation": ["Our DFT code, PBE+D3 single point, 2 runs (14 atoms): 16 s (5×5×5 k-mesh) and 26 s (3×3×3 k-mesh, spin-polarised) on 4 vCPUs (Intel Xeon).", "Our DFT code, PBE+D3 relaxation (14 atoms, 3×3×3 k-mesh, 5 steps): 37 s on 4 vCPUs (Intel Xeon).", "Our DFT code, PBE+D3 single point with band energies, 2 runs (14 atoms, 3×3×3 k-mesh): 6 s (bands at 2 k-points) and 21 s (bands at 20 k-points) on 4 vCPUs (Intel Xeon).", "s-dftd3, D3 dispersion energies at several volumes (14 atoms): 2 s on 4 vCPUs (AMD EPYC).", "Together these used 7.2 vCPU-minutes."]}}